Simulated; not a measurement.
{"material": "Ta₂Si on 6H-SiC(000-1)", "family": "contacts to silicon carbide", "design": {"semiconductor": "6H-SiC", "face": "(000-1)", "contact": "Ta2Si"}, "name": "Ta₂Si on 6H-SiC(000-1)", "semiconductor": "6H-SiC", "semiconductor_face": "(000-1)", "contact": "Ta2Si", "contact_structure": "CuAl₂ type", "contact_space_group": "I4/mcm", "spin": "none, so any magnetic order is left out", "terminating_element": null, "segregated_element": null, "method": "Periodic cells of alternating semiconductor and contact, each with two interfaces and its own orientation of the contact, which takes the strain. The learned potential PET-MAD chose each cell's endings and arrangement. Our DFT code then relaxed all but the semiconductor's middle in r²SCAN (PAW, 480 eV). A barrier joins r²SCAN's Fermi level to the bulk's HSE06 band edges through the electrostatic potential in that middle, with spin–orbit coupling in the valence edge. It is the named face's, and the interface energy is the mean of that face's and the opposite one's. The interface energy is against the bulk semiconductor and the strained contact, whose strain energy is the learned potential's, at the chemical potentials given, which are in the middle of any range that is left free, and against the pure element for any added atoms. That with no reservoir has each cell at the potentials that favour it least, of those that the two crystals allow. A relaxation has settled once its forces are under 0.12 eV/Å and the next step promises under 0.03 eV, or once they are under 0.35 eV/Å and two steps have gained under 0.03 eV.", "check_against_measurements": {"summary": "This method failed its comparison with measurements on such contacts. Against 8 published barriers of cleanly laid or reacted contacts on bare 6H-SiC, it was 0.39 eV off (root mean square), and 0.18 eV too high on average. Seven more, on oxygen-covered 3C-SiC, were 0.71 eV too low. Over all 15, the difference between two contacts was 0.51 eV off, which is worse than the 0.41 eV of predicting none, and had the right sign in only 12 of 23 pairs that differ by 0.2 eV or more. Most compounds, and interface energies, are unchecked. The calculated gaps are 0.11 to 0.14 eV under the measured ones in Hara's thesis (Kyoto University). So these values are this method's, and aren't known to be a real contact's.", "properties": {}}, "notes": ["on this polar face the barrier is rough, as the potential's slope in the semiconductor's middle is followed in a straight line to the face", "every interface is clean and at 0 K; the search lets the outer 3 to 4 Å of each crystal mix, which for a reactive metal can take up most or all of the contact, as that may be only 11 Å thick", "the search is short and can miss the lowest arrangement, and the barriers have no image lowering or band bending", "the k-mesh is shifted to leave out the zone's centre, so states at a band's very edge aren't sampled; a negative barrier means that the Fermi level lies in the band, and its size is rough", "VASP supplied the band edges' small steps from the k-mesh to the true extrema, and the spin–orbit shift", "the search could add or remove outer atoms, so the element that meets the contact needn't be the one that usually ends this face"], "electron_barrier_eV": 1.07, "hole_barrier_eV": 1.84, "hse06_band_gap_eV": 2.91, "interface_energy_J_per_m2": 2.12, "interface_energy_with_no_reservoir_J_per_m2": 2.15, "values_are": "means over the cells", "cells_without_a_result": 0, "barrier_standard_error_eV": 0.16, "barrier_standard_error_is": "from the 0.27 eV by which such a contact's cells usually scatter", "chemical_potentials_against_the_elements_eV": {"Si": -0.36, "C": -0.36, "Ta": -0.74}, "cells": [{"contact_face": "(110)", "contact_strains_percent": [5.9, 5.4], "area_angstrom2": 24.6, "formula": "C27Si33Ta12", "electron_barrier_eV": 1.13, "hole_barrier_eV": 1.78, "interface_energy_J_per_m2": 1.77, "rough_electron_barrier_at_the_opposite_face_eV": 0.41, "k_mesh": [6, 6, 1], "largest_force_eV_per_angstrom": 0.085, "relaxation_settled": true, "thickest_mixed_layer_angstrom": 0.0, "contact_atoms": 18, "contact_atoms_over_3.6_angstrom_from_the_semiconductors": 11, "structure_from_the_learned_potential": {"lattice_angstrom": [[4.615, 2.664, 0.0], [-4.615, 2.664, 0.0], [2.374, -0.418, 35.258]], "species": ["Ta", "Ta", "Ta", "Si", "Si", "Ta", "Si", "Si", "Si", "C", "C", "C", "Si", "Si", "Si", "C", "C", "C", "Si", "Si", "Si", "C", "C", "C", "Si", "Si", "Si", "C", "C", "C", "Si", "Si", "Si", "C", "C", "C", "Si", "Si", "Si", "C", "C", "C", "Si", "Si", "Si", "C", "C", "C", "Si", "Si", "Si", "C", "C", "C", "Si", "Si", "Si", "C", "C", "C", "Ta", "Ta", "Ta", "Si", "Si", "Ta", "Ta", "Ta", "Ta", "Si", "Si", "Ta"], "cartesian_positions_angstrom": [[3.757, 2.229, -14.872], [-2.347, 2.134, -14.871], [0.667, 2.162, -13.518], [-1.605, 3.56, -12.752], [0.74, 4.825, -12.749], [3.051, 3.537, -12.302], [0.067, 1.817, -10.46], [-1.54, 4.381, -10.349], [1.484, 4.473, -10.349], [-1.529, 0.895, -9.837], [-0.001, 3.544, -9.728], [1.528, 0.896, -9.728], [-1.533, 0.893, -7.905], [1.535, 0.893, -7.848], [0.0, 3.55, -7.848], [-1.54, 2.657, -7.255], [4.608, 2.668, -7.255], [1.549, 2.672, -7.254], [-1.538, 2.66, -5.35], [-0.004, 0.003, -5.35], [1.545, 2.668, -5.35], [1.539, 0.888, -4.727], [-1.538, 0.889, -4.718], [0.001, 3.553, -4.727], [1.538, 0.888, -2.831], [-1.538, 0.888, -2.831], [0.0, 3.553, -2.831], [0.0, 1.776, -2.204], [1.538, 4.441, -2.204], [-1.538, 4.441, -2.204], [0.0, 1.776, -0.317], [1.538, 4.441, -0.317], [-1.538, 4.441, -0.317], [-1.538, 2.664, 0.307], [0.0, 0.0, 0.307], [1.538, 2.664, 0.307], [-1.538, 2.664, 2.2], [0.0, 0.0, 2.2], [1.538, 2.664, 2.2], [0.0, 1.776, 2.831], [1.538, 4.441, 2.831], [-1.538, 4.441, 2.831], [-0.0, 1.774, 4.715], [1.538, 4.439, 4.715], [-1.538, 4.439, 4.717], [1.537, 0.885, 5.348], [-1.539, 0.887, 5.349], [0.001, 3.55, 5.349], [-3.079, 3.548, 7.228], [-1.54, 0.889, 7.229], [0.003, 3.547, 7.229], [4.606, 2.656, 7.857], [-1.539, 2.672, 7.857], [1.547, 2.656, 7.858], [-0.048, 5.298, 9.746], [-1.537, 2.714, 9.75], [1.585, 2.636, 9.751], [-3.12, 3.524, 10.388], [-1.541, 0.94, 10.387], [0.045, 3.52, 10.39], [-0.002, 1.725, 11.986], [-3.113, 1.794, 11.988], [-1.557, 4.417, 13.321], [0.76, 3.092, 14.057], [-1.548, 1.761, 14.059], [-3.851, 3.092, 14.734], [2.35, 3.006, 16.148], [-0.821, 3.177, 16.151], [-3.85, 3.092, 17.552], [-1.544, 1.759, 18.261], [0.764, 3.092, 18.263], [-1.543, 4.423, 18.988]]}, "structure_relaxed_in_r2scan": {"lattice_angstrom": [[4.615, 2.664, 0.0], [-4.615, 2.664, 0.0], [2.385, -0.406, 35.233]], "species": ["Ta", "Ta", "Ta", "Si", "Si", "Ta", "Si", "Si", "Si", "C", "C", "C", "Si", "Si", "Si", "C", "C", "C", "Si", "Si", "Si", "C", "C", "C", "Si", "Si", "Si", "C", "C", "C", "Si", "Si", "Si", "C", "C", "C", "Si", "Si", "Si", "C", "C", "C", "Si", "Si", "Si", "C", "C", "C", "Si", "Si", "Si", "C", "C", "C", "Si", "Si", "Si", "C", "C", "C", "Ta", "Ta", "Ta", "Si", "Si", "Ta", "Ta", "Ta", "Ta", "Si", "Si", "Ta"], "cartesian_positions_angstrom": [[3.733, 2.216, -14.905], [-2.375, 2.153, -14.882], [0.651, 2.131, -13.505], [-1.593, 3.556, -12.765], [0.72, 4.8, -12.767], [3.062, 3.549, -12.258], [0.08, 1.822, -10.45], [-1.531, 4.37, -10.366], [1.481, 4.484, -10.368], [-1.533, 0.891, -9.838], [0.007, 3.546, -9.72], [1.536, 0.898, -9.719], [-1.535, 0.89, -7.903], [1.535, 0.892, -7.849], [0.002, 3.548, -7.849], [-1.539, 2.656, -7.25], [4.608, 2.668, -7.25], [1.548, 2.67, -7.248], [-1.538, 2.659, -5.351], [-0.005, 0.003, -5.35], [1.545, 2.668, -5.35], [1.539, 0.888, -4.727], [-1.537, 0.889, -4.717], [0.001, 3.553, -4.727], [1.538, 0.888, -2.831], [-1.538, 0.888, -2.831], [0.0, 3.553, -2.831], [0.0, 1.776, -2.204], [1.538, 4.441, -2.204], [-1.538, 4.441, -2.204], [0.0, 1.776, -0.317], [1.538, 4.441, -0.317], [-1.538, 4.441, -0.317], [-1.538, 2.664, 0.307], [0.0, 0.0, 0.307], [1.538, 2.664, 0.307], [-1.538, 2.664, 2.2], [0.0, 0.0, 2.2], [1.538, 2.664, 2.2], [0.0, 1.776, 2.831], [1.538, 4.441, 2.831], [-1.538, 4.441, 2.831], [-0.0, 1.776, 4.719], [1.538, 4.441, 4.719], [-1.539, 4.441, 4.722], [1.536, 0.887, 5.346], [-1.539, 0.891, 5.344], [0.002, 3.551, 5.345], [-3.079, 3.552, 7.236], [-1.539, 0.891, 7.234], [0.002, 3.551, 7.234], [4.603, 2.658, 7.853], [-1.539, 2.676, 7.857], [1.548, 2.659, 7.857], [-0.041, 5.306, 9.751], [-1.535, 2.707, 9.758], [1.577, 2.645, 9.758], [-3.124, 3.524, 10.382], [-1.538, 0.946, 10.392], [0.05, 3.524, 10.391], [0.016, 1.736, 12.03], [-3.104, 1.799, 12.022], [-1.536, 4.435, 13.313], [0.771, 3.095, 14.078], [-1.559, 1.776, 14.072], [-3.878, 3.101, 14.737], [2.344, 3.029, 16.152], [-0.818, 3.157, 16.152], [-3.853, 3.08, 17.595], [-1.537, 1.756, 18.245], [0.76, 3.091, 18.238], [-1.553, 4.417, 18.924]]}}, {"contact_face": "(100)", "contact_strains_percent": [5.4, -0.2], "area_angstrom2": 32.8, "formula": "C30Si40Ta20", "electron_barrier_eV": 0.89, "hole_barrier_eV": 2.02, "interface_energy_J_per_m2": 2.34, "rough_electron_barrier_at_the_opposite_face_eV": 1.33, "k_mesh": [6, 4, 1], "largest_force_eV_per_angstrom": 0.051, "relaxation_settled": true, "thickest_mixed_layer_angstrom": 0.0, "contact_atoms": 28, "contact_atoms_over_3.6_angstrom_from_the_semiconductors": 18, "structure_from_the_learned_potential": {"lattice_angstrom": [[4.615, 2.664, 0.0], [-3.077, 5.329, 0.0], [1.734, -1.184, 34.463]], "species": ["Ta", "Ta", "Si", "Si", "Ta", "Ta", "Ta", "Ta", "C", "C", "Si", "Si", "Si", "Si", "C", "C", "C", "C", "Si", "Si", "Si", "Si", "C", "C", "C", "C", "Si", "Si", "Si", "Si", "C", "C", "C", "C", "Si", "Si", "Si", "Si", "C", "C", "C", "C", "Si", "Si", "Si", "Si", "C", "C", "C", "C", "Si", "Si", "Si", "Si", "C", "C", "C", "C", "Si", "Si", "Si", "Si", "C", "C", "C", "C", "Si", "Si", "Si", "Si", "Ta", "Ta", "Ta", "Ta", "Si", "Si", "Ta", "Ta", "Ta", "Ta", "Si", "Si", "Ta", "Ta", "Ta", "Ta", "Si", "Si", "Ta", "Ta"], "cartesian_positions_angstrom": [[-0.664, 6.816, -13.155], [-0.905, 1.924, -13.087], [-0.84, 4.378, -12.155], [1.499, 5.723, -12.119], [1.364, 3.125, -11.103], [0.126, 0.275, -11.092], [-0.139, 5.957, -10.073], [-1.527, 2.682, -10.08], [3.096, 3.124, -9.737], [0.124, 3.8, -9.607], [3.077, 3.413, -7.905], [1.479, 0.908, -7.925], [1.559, 6.233, -7.902], [0.057, 3.577, -7.81], [3.101, 5.273, -7.348], [-0.004, 5.361, -7.26], [1.557, 7.973, -7.214], [1.534, 2.647, -7.192], [-1.54, 2.65, -5.384], [-0.005, 5.353, -5.349], [0.013, -0.002, -5.338], [1.54, 2.66, -5.326], [1.548, 6.209, -4.734], [1.54, 0.89, -4.706], [3.082, 3.554, -4.727], [-0.012, 3.559, -4.744], [1.538, 6.217, -2.831], [1.538, 0.888, -2.831], [3.077, 3.553, -2.831], [0.0, 3.553, -2.831], [0.0, 7.105, -2.204], [0.0, 1.776, -2.204], [1.538, 4.441, -2.204], [-1.538, 4.441, -2.204], [0.0, 7.105, -0.317], [0.0, 1.776, -0.317], [1.538, 4.441, -0.317], [-1.538, 4.441, -0.317], [-1.538, 2.664, 0.307], [0.0, 5.329, 0.307], [0.0, 0.0, 0.307], [1.538, 2.664, 0.307], [-1.538, 2.664, 2.2], [0.0, 5.329, 2.2], [0.0, 0.0, 2.2], [1.538, 2.664, 2.2], [0.0, 7.105, 2.831], [0.0, 1.776, 2.831], [1.538, 4.441, 2.831], [-1.538, 4.441, 2.831], [0.009, 7.099, 4.714], [-0.01, 1.777, 4.718], [1.536, 4.429, 4.718], [-1.538, 4.449, 4.714], [1.559, 6.205, 5.343], [1.54, 0.909, 5.343], [3.07, 3.536, 5.357], [-0.016, 3.552, 5.356], [1.584, 6.183, 7.223], [1.534, 0.94, 7.223], [-0.038, 3.555, 7.241], [3.062, 3.514, 7.243], [0.011, 5.369, 7.786], [-3.034, 5.314, 7.788], [3.088, 5.242, 7.922], [1.471, 2.713, 7.923], [0.058, 5.564, 9.624], [-2.84, 5.256, 9.625], [1.118, 3.015, 9.855], [3.166, 4.791, 9.857], [3.071, 2.175, 11.296], [-1.196, 4.237, 11.3], [0.273, 1.715, 12.098], [1.62, 4.711, 12.104], [-0.617, 5.863, 13.243], [1.687, 7.197, 13.243], [-0.708, 3.374, 14.173], [2.567, 3.032, 14.176], [0.808, 0.752, 15.288], [1.048, 5.66, 15.288], [3.232, 4.535, 16.25], [0.926, 3.207, 16.25], [3.121, 2.065, 17.219], [-1.268, 4.339, 17.218], [1.585, 4.733, 18.319], [0.269, 1.681, 18.308], [-0.618, 5.865, 19.288], [1.697, 7.209, 19.286], [-0.727, 3.389, 20.263], [2.578, 3.01, 20.274]]}, "structure_relaxed_in_r2scan": {"lattice_angstrom": [[4.615, 2.664, 0.0], [-3.077, 5.329, 0.0], [1.82, -1.36, 34.492]], "species": ["Ta", "Ta", "Si", "Si", "Ta", "Ta", "Ta", "Ta", "C", "C", "Si", "Si", "Si", "Si", "C", "C", "C", "C", "Si", "Si", "Si", "Si", "C", "C", "C", "C", "Si", "Si", "Si", "Si", "C", "C", "C", "C", "Si", "Si", "Si", "Si", "C", "C", "C", "C", "Si", "Si", "Si", "Si", "C", "C", "C", "C", "Si", "Si", "Si", "Si", "C", "C", "C", "C", "Si", "Si", "Si", "Si", "C", "C", "C", "C", "Si", "Si", "Si", "Si", "Ta", "Ta", "Ta", "Ta", "Si", "Si", "Ta", "Ta", "Ta", "Ta", "Si", "Si", "Ta", "Ta", "Ta", "Ta", "Si", "Si", "Ta", "Ta"], "cartesian_positions_angstrom": [[-0.755, 7.032, -13.241], [-0.997, 2.102, -13.21], [-0.935, 4.553, -12.257], [1.44, 5.909, -12.229], [1.29, 3.302, -11.129], [0.044, 0.458, -11.229], [-0.224, 6.152, -10.247], [-1.613, 2.86, -10.144], [3.023, 3.255, -9.815], [0.028, 3.992, -9.642], [3.077, 3.475, -7.942], [1.547, 0.903, -7.93], [1.473, 6.248, -7.904], [0.043, 3.62, -7.82], [3.079, 5.321, -7.365], [-0.014, 5.353, -7.154], [1.549, 8.01, -7.255], [1.534, 2.674, -7.233], [-1.543, 2.663, -5.384], [-0.004, 5.345, -5.309], [0.006, 0.012, -5.365], [1.537, 2.668, -5.353], [1.548, 6.226, -4.722], [1.532, 0.9, -4.702], [3.075, 3.56, -4.73], [-0.01, 3.552, -4.721], [1.538, 6.217, -2.831], [1.538, 0.888, -2.831], [3.077, 3.553, -2.831], [0.0, 3.553, -2.831], [0.0, 7.105, -2.204], [0.0, 1.776, -2.204], [1.538, 4.441, -2.204], [-1.538, 4.441, -2.204], [0.0, 7.105, -0.317], [0.0, 1.776, -0.317], [1.538, 4.441, -0.317], [-1.538, 4.441, -0.317], [-1.538, 2.664, 0.307], [0.0, 5.329, 0.307], [0.0, 0.0, 0.307], [1.538, 2.664, 0.307], [-1.538, 2.664, 2.2], [0.0, 5.329, 2.2], [0.0, 0.0, 2.2], [1.538, 2.664, 2.2], [0.0, 7.105, 2.831], [0.0, 1.776, 2.831], [1.538, 4.441, 2.831], [-1.538, 4.441, 2.831], [0.01, 7.103, 4.715], [-0.006, 1.781, 4.72], [1.538, 4.432, 4.72], [-1.537, 4.451, 4.715], [1.56, 6.21, 5.34], [1.544, 0.911, 5.342], [3.073, 3.54, 5.351], [-0.015, 3.557, 5.352], [1.586, 6.193, 7.225], [1.541, 0.941, 7.227], [-0.029, 3.557, 7.245], [3.067, 3.525, 7.244], [0.018, 5.37, 7.795], [-3.032, 5.323, 7.795], [3.091, 5.254, 7.922], [1.482, 2.716, 7.923], [0.074, 5.528, 9.642], [-2.869, 5.279, 9.64], [1.108, 3.027, 9.863], [3.166, 4.779, 9.862], [3.07, 2.164, 11.316], [-1.205, 4.247, 11.315], [0.273, 1.715, 12.064], [1.62, 4.713, 12.074], [-0.618, 5.858, 13.242], [1.69, 7.201, 13.239], [-0.714, 3.376, 14.182], [2.568, 3.019, 14.179], [0.796, 0.766, 15.269], [1.058, 5.645, 15.264], [3.229, 4.529, 16.219], [0.937, 3.207, 16.22], [3.111, 2.093, 17.203], [-1.242, 4.309, 17.183], [1.572, 4.754, 18.265], [0.281, 1.656, 18.246], [-0.62, 5.867, 19.227], [1.718, 7.206, 19.223], [-0.709, 3.421, 20.195], [2.601, 2.977, 20.206]]}}, {"contact_face": "(112)", "contact_strains_percent": [5.9, 5.8], "area_angstrom2": 49.2, "formula": "C54Si67Ta23", "electron_barrier_eV": 1.18, "hole_barrier_eV": 1.73, "interface_energy_J_per_m2": 2.26, "rough_electron_barrier_at_the_opposite_face_eV": 0.64, "k_mesh": [6, 4, 1], "largest_force_eV_per_angstrom": 0.101, "relaxation_settled": true, "thickest_mixed_layer_angstrom": 0.1, "contact_atoms": 35, "contact_atoms_over_3.6_angstrom_from_the_semiconductors": 22, "structure_from_the_learned_potential": {"lattice_angstrom": [[4.615, 2.664, 0.0], [-4.615, 7.993, 0.0], [0.863, -3.066, 35.322]], "species": ["Ta", "Ta", "Si", "Si", "Ta", "Ta", "Si", "Si", "Si", "Ta", "Ta", "Si", "Si", "Si", "Si", "Si", "Si", "C", "C", "C", "C", "C", "C", "Si", "Si", "Si", "Si", "Si", "Si", "C", "C", "C", "C", "C", "C", "Si", "Si", "Si", "Si", "Si", "Si", "C", "C", "C", "C", "C", "C", "Si", "Si", "Si", "Si", "Si", "Si", "C", "C", "C", "C", "C", "C", "Si", "Si", "Si", "Si", "Si", "Si", "C", "C", "C", "C", "C", "C", "Si", "Si", "Si", "Si", "Si", "Si", "C", "C", "C", "C", "C", "C", "Si", "Si", "Si", "Si", "Si", "Si", "C", "C", "C", "C", "C", "C", "Si", "Si", "Si", "Si", "Si", "Si", "C", "C", "C", "C", "C", "C", "Si", "Si", "Si", "Si", "Si", "Si", "C", "C", "C", "C", "C", "C", "Ta", "Si", "Si", "Ta", "Ta", "Ta", "Ta", "Si", "Si", "Ta", "Ta", "Ta", "Ta", "Si", "Si", "Ta", "Ta", "Ta", "Ta", "Si", "Si", "Ta", "Ta", "Ta", "Ta"], "cartesian_positions_angstrom": [[2.022, 2.938, -14.651], [-1.061, 8.282, -14.65], [-2.99, 6.298, -14.61], [-0.659, 2.26, -14.612], [1.582, 6.247, -14.104], [0.463, 0.271, -13.131], [2.646, 4.402, -12.569], [0.518, 8.086, -12.569], [2.755, 1.6, -12.524], [-1.488, 6.22, -12.465], [0.028, 3.596, -12.465], [-1.54, 4.44, -10.468], [0.023, 1.674, -10.453], [-3.154, 7.177, -10.457], [0.022, 7.155, -10.358], [1.588, 4.439, -10.358], [3.054, 1.766, -10.25], [0.012, 3.523, -9.871], [-1.558, 6.245, -9.874], [1.552, 6.227, -9.79], [0.0, 8.909, -9.702], [3.097, 3.544, -9.701], [-3.088, 8.876, -9.664], [0.004, 3.541, -7.922], [-1.548, 6.228, -7.924], [1.547, 6.224, -7.888], [0.002, 8.891, -7.829], [3.084, 3.552, -7.828], [1.527, 0.883, -7.811], [-0.005, 5.327, -7.312], [-3.064, 5.331, -7.266], [-1.532, 2.676, -7.266], [-1.536, 7.982, -7.245], [1.53, 2.674, -7.244], [-0.005, 10.656, -7.2], [-3.068, 5.33, -5.356], [-1.534, 7.986, -5.345], [-1.534, 2.672, -5.355], [-0.002, 5.328, -5.377], [-0.001, -0.0, -5.323], [1.533, 2.672, -5.344], [0.005, 8.875, -4.719], [1.543, 0.891, -4.718], [1.536, 6.216, -4.737], [-1.533, 6.212, -4.726], [3.074, 3.56, -4.719], [-0.003, 3.56, -4.726], [0.0, 8.882, -2.831], [1.538, 0.888, -2.831], [1.538, 6.217, -2.831], [-1.538, 6.217, -2.831], [3.077, 3.553, -2.831], [0.0, 3.553, -2.831], [-1.538, 9.77, -2.204], [0.0, 1.776, -2.204], [0.0, 7.105, -2.204], [-3.077, 7.105, -2.204], [1.538, 4.441, -2.204], [-1.538, 4.441, -2.204], [-1.538, 9.77, -0.317], [0.0, 1.776, -0.317], [0.0, 7.105, -0.317], [-3.077, 7.105, -0.317], [1.538, 4.441, -0.317], [-1.538, 4.441, -0.317], [-3.077, 5.329, 0.307], [-1.538, 7.993, 0.307], [-1.538, 2.664, 0.307], [0.0, 5.329, 0.307], [0.0, 0.0, 0.307], [1.538, 2.664, 0.307], [-3.077, 5.329, 2.2], [-1.538, 7.993, 2.2], [-1.538, 2.664, 2.2], [0.0, 5.329, 2.2], [0.0, 0.0, 2.2], [1.538, 2.664, 2.2], [-1.538, 9.77, 2.831], [0.0, 1.776, 2.831], [0.0, 7.105, 2.831], [-3.077, 7.105, 2.831], [1.538, 4.441, 2.831], [-1.538, 4.441, 2.831], [-1.536, 9.767, 4.717], [0.0, 1.774, 4.715], [-0.002, 7.101, 4.718], [-3.079, 7.104, 4.717], [1.538, 4.441, 4.717], [-1.538, 4.438, 4.716], [0.003, 8.875, 5.35], [1.539, 0.89, 5.348], [1.538, 6.22, 5.351], [-1.545, 6.212, 5.35], [3.075, 3.551, 5.342], [0.003, 3.549, 5.348], [3.074, 3.548, 7.22], [-1.556, 6.204, 7.232], [1.539, 6.226, 7.234], [0.011, 8.873, 7.234], [0.007, 3.542, 7.231], [1.536, 0.894, 7.23], [-0.006, 5.326, 7.834], [-1.541, 7.985, 7.834], [3.076, 5.323, 7.84], [-4.617, 7.991, 7.84], [1.548, 2.666, 7.886], [1.533, 7.987, 7.924], [-0.009, 5.326, 9.694], [-1.542, 7.979, 9.694], [-1.548, 2.676, 9.718], [-4.606, 7.974, 9.72], [1.623, 2.71, 9.808], [-3.076, 5.325, 9.878], [-0.013, 3.572, 10.39], [-3.062, 8.856, 10.391], [1.52, 6.174, 10.416], [-0.044, 8.881, 10.418], [3.142, 3.587, 10.431], [-1.521, 6.222, 10.464], [0.124, 1.845, 11.918], [2.224, 5.944, 12.26], [0.113, 9.604, 12.26], [-0.343, 5.14, 12.306], [-1.868, 7.783, 12.304], [2.49, 3.208, 12.904], [1.255, 7.824, 13.863], [1.265, 5.124, 14.391], [-1.079, 9.183, 14.39], [0.86, 0.523, 14.397], [-0.651, 3.136, 14.396], [-1.074, 6.475, 15.047], [2.459, 3.188, 15.83], [-2.16, 8.487, 16.499], [0.124, 4.531, 16.5], [0.541, 9.108, 16.488], [2.015, 6.561, 16.491], [0.111, 1.828, 17.129], [-0.986, 6.528, 17.963], [-1.003, 3.823, 18.595], [-3.337, 7.865, 18.595], [1.723, 4.468, 18.616], [3.202, 1.91, 18.613], [1.282, 7.833, 19.299], [0.174, 1.868, 20.046]]}, "structure_relaxed_in_r2scan": {"lattice_angstrom": [[4.615, 2.664, 0.0], [-4.615, 7.993, 0.0], [0.574, -3.222, 35.377]], "species": ["Ta", "Ta", "Si", "Si", "Ta", "Ta", "Si", "Si", "Si", "Ta", "Ta", "Si", "Si", "Si", "Si", "Si", "Si", "C", "C", "C", "C", "C", "C", "Si", "Si", "Si", "Si", "Si", "Si", "C", "C", "C", "C", "C", "C", "Si", "Si", "Si", "Si", "Si", "Si", "C", "C", "C", "C", "C", "C", "Si", "Si", "Si", "Si", "Si", "Si", "C", "C", "C", "C", "C", "C", "Si", "Si", "Si", "Si", "Si", "Si", "C", "C", "C", "C", "C", "C", "Si", "Si", "Si", "Si", "Si", "Si", "C", "C", "C", "C", "C", "C", "Si", "Si", "Si", "Si", "Si", "Si", "C", "C", "C", "C", "C", "C", "Si", "Si", "Si", "Si", "Si", "Si", "C", "C", "C", "C", "C", "C", "Si", "Si", "Si", "Si", "Si", "Si", "C", "C", "C", "C", "C", "C", "Ta", "Si", "Si", "Ta", "Ta", "Ta", "Ta", "Si", "Si", "Ta", "Ta", "Ta", "Ta", "Si", "Si", "Ta", "Ta", "Ta", "Ta", "Si", "Si", "Ta", "Ta", "Ta", "Ta"], "cartesian_positions_angstrom": [[2.028, 2.966, -14.647], [-1.032, 8.267, -14.647], [-3.004, 6.32, -14.617], [-0.644, 2.233, -14.617], [1.598, 6.252, -14.264], [0.481, 0.279, -13.151], [2.57, 4.486, -12.578], [0.554, 7.977, -12.578], [2.779, 1.604, -12.56], [-1.59, 6.266, -12.451], [0.016, 3.484, -12.451], [-1.54, 4.441, -10.512], [0.024, 1.675, -10.438], [-3.153, 7.176, -10.437], [0.032, 7.158, -10.37], [1.599, 4.442, -10.369], [3.05, 1.762, -10.275], [0.012, 3.529, -9.858], [-1.552, 6.241, -9.858], [1.559, 6.229, -9.793], [-0.003, 8.905, -9.693], [3.096, 3.539, -9.693], [-3.083, 8.877, -9.66], [0.002, 3.541, -7.918], [-1.548, 6.224, -7.918], [1.554, 6.226, -7.895], [0.001, 8.892, -7.83], [3.087, 3.549, -7.83], [1.529, 0.883, -7.815], [0.001, 5.329, -7.306], [-3.066, 5.332, -7.257], [-1.531, 2.673, -7.257], [-1.536, 7.982, -7.237], [1.53, 2.673, -7.236], [-0.002, 10.656, -7.194], [-3.07, 5.329, -5.355], [-1.536, 7.986, -5.345], [-1.536, 2.67, -5.355], [-0.001, 5.328, -5.378], [-0.002, -0.001, -5.325], [1.533, 2.67, -5.345], [0.002, 8.876, -4.716], [1.542, 0.89, -4.714], [1.535, 6.216, -4.733], [-1.533, 6.213, -4.724], [3.074, 3.558, -4.716], [-0.002, 3.559, -4.724], [0.0, 8.882, -2.831], [1.538, 0.888, -2.831], [1.538, 6.217, -2.831], [-1.538, 6.217, -2.831], [3.077, 3.553, -2.831], [0.0, 3.553, -2.831], [-1.538, 9.77, -2.204], [0.0, 1.776, -2.204], [0.0, 7.105, -2.204], [-3.077, 7.105, -2.204], [1.538, 4.441, -2.204], [-1.538, 4.441, -2.204], [-1.538, 9.77, -0.317], [0.0, 1.776, -0.317], [0.0, 7.105, -0.317], [-3.077, 7.105, -0.317], [1.538, 4.441, -0.317], [-1.538, 4.441, -0.317], [-3.077, 5.329, 0.307], [-1.538, 7.993, 0.307], [-1.538, 2.664, 0.307], [0.0, 5.329, 0.307], [0.0, 0.0, 0.307], [1.538, 2.664, 0.307], [-3.077, 5.329, 2.2], [-1.538, 7.993, 2.2], [-1.538, 2.664, 2.2], [0.0, 5.329, 2.2], [0.0, 0.0, 2.2], [1.538, 2.664, 2.2], [-1.538, 9.77, 2.831], [0.0, 1.776, 2.831], [0.0, 7.105, 2.831], [-3.077, 7.105, 2.831], [1.538, 4.441, 2.831], [-1.538, 4.441, 2.831], [-1.542, 9.766, 4.717], [-0.004, 1.775, 4.722], [-0.004, 7.104, 4.718], [-3.077, 7.105, 4.724], [1.535, 4.44, 4.717], [-1.54, 4.439, 4.724], [-0.003, 8.877, 5.346], [1.536, 0.892, 5.348], [1.531, 6.217, 5.347], [-1.541, 6.214, 5.347], [3.066, 3.546, 5.336], [0.003, 3.551, 5.348], [3.068, 3.546, 7.221], [-1.548, 6.21, 7.238], [1.538, 6.226, 7.239], [0.005, 8.877, 7.238], [0.009, 3.547, 7.241], [1.54, 0.902, 7.241], [-0.006, 5.328, 7.857], [-1.544, 7.985, 7.857], [3.079, 5.319, 7.818], [-4.619, 8.0, 7.818], [1.541, 2.669, 7.902], [1.537, 7.996, 7.888], [0.021, 5.345, 9.748], [-1.514, 8.002, 9.748], [-1.529, 2.683, 9.689], [-4.594, 7.992, 9.689], [1.603, 2.702, 9.85], [-3.039, 5.35, 9.818], [-0.035, 3.567, 10.419], [-3.081, 8.844, 10.418], [1.586, 6.204, 10.33], [0.013, 8.928, 10.33], [3.138, 3.588, 10.415], [-1.508, 6.234, 10.494], [0.058, 1.809, 11.991], [1.89, 5.874, 12.223], [-0.12, 9.357, 12.223], [-0.641, 4.989, 12.414], [-2.152, 7.607, 12.414], [2.359, 3.137, 12.885], [0.967, 7.663, 13.89], [1.042, 4.95, 14.423], [-1.345, 9.086, 14.423], [0.591, 0.348, 14.383], [-0.941, 3.001, 14.383], [-1.305, 6.352, 15.079], [2.191, 3.042, 15.918], [-2.434, 8.337, 16.521], [-0.15, 4.382, 16.521], [0.258, 8.984, 16.527], [1.756, 6.389, 16.527], [-0.096, 1.721, 17.199], [-1.313, 6.347, 17.979], [-1.269, 3.664, 18.639], [-3.614, 7.727, 18.639], [1.429, 4.347, 18.649], [2.941, 1.728, 18.649], [1.0, 7.682, 19.349], [-0.148, 1.691, 20.213]]}}], "notes_on_the_results": {"notes": ["the search could add or remove atoms at the chemical potentials given, as if from a reservoir, and the interface energy includes what that gained; had the two crystals been their only source, with pure elements left over, the same cells would give 2.15 J/m², or less if those elements reacted in turn"]}, "run_times": ["structure search with the learned potential PET-MAD, 3 runs (72 to 144 atoms): 318 to 589 s each on 16 vCPUs (AMD EPYC).", "r²SCAN relaxation in our DFT code, 3 runs (72 to 144 atoms): 124 to 432 s each on 16 vCPUs (AMD EPYC, Intel Xeon).", "r²SCAN single point in our DFT code (72 atoms): 105 s on 16 vCPUs (AMD EPYC).", "r²SCAN single point in our DFT code, 2 runs (90 to 144 atoms): 44 to 108 s each on 16 vCPUs (AMD EPYC)."]}